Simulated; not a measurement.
{"formula": "BaSrGe3", "space_group": "Cmmm", "property": "optical response and colour of a metal", "method": {"name": "r²SCAN", "program": "dft", "known_error": "In our tests on 21 metals, its reflectance near 633 nm missed the measured one by 4 percentage points in the median, but by 19 to 28 in copper, TiN and AuAl₂, and in an earlier test by 38 in VN."}, "notes": ["The spectrum is that of independent particles, without local fields or spin–orbit coupling. The free electrons' damping isn't calculated, but taken as 0.1 eV. The transitions between bands are smeared by 0.1 eV, and their lifetimes, which would smooth peaks and dips, are left out.", "A reflectance is a flat surface's at normal incidence, and the colour is that of its mirror reflection in daylight. They and ε are means over polarisations. The film is free-standing and has that mean ε, and the sunlight is AM1.5G. The sphere is far smaller than the wavelength, and a value for a range is a mean over photon energy. The dip is the lowest clear local minimum from 390 to 750 nm, and its place is only rough.", "The lowest plasmon is taken as the first energy at which ε₁ rises through zero with an ε₂ under 2, or under 5 if that zero is sharp. The strongest peak of energy loss can lie far higher. Over 8 eV ε₁ often grazes zero, so the plasmon can be many eV wide, and another zero could have counted. Its energy hasn't been tested against measurement."], "caution": "Some of these results are doubtful; see the notes after them.", "structure": {"cell": {"a": 9.097, "b": 15.071, "c": 4.525}, "sites": [["Ba", "2a", 0, 0, 0], ["Ba", "2b", 0.5, 0, 0], ["Sr", "4e", 0.25, 0.25, 0], ["Ge", "4j", 0, 0.1688, 0.5], ["Ge", "8q", 0.239, 0.0843, 0.5]], "relaxed_in": "r²SCAN", "starting_structure": "a calculated one from the Alexandria database"}, "values": {"unscreened_plasma_energy_of_free_electrons_eV": 2.05, "least_unscreened_plasma_energy_over_polarisations_eV": 0.76, "polarisation_of_plasmon_and_onset": "along c", "lowest_plasmon_eV": 11.77, "interband_onset_eV": null, "reflectance_percent": {"450 nm": 37, "550 nm": 37, "633 nm": 37, "650 nm": 38}, "permittivity_at_633_nm": {"ε1": 6.2, "ε2": 11}, "dip_in_reflectance": {"wavelength_nm": 480, "reflectance_percent": 34}, "interband_ε2": {"0.5 eV": 6.3, "0.75 eV": 7.0, "1 eV": 13, "1.25 eV": 15, "1.5 eV": 13, "2 eV": 11, "3 eV": 12, "5 eV": 6.8}, "colour_CIELAB": {"L*": 67, "a*": 2, "b*": 0, "C*": 2}, "sunlight_absorbed_by_an_opaque_piece_percent": 59, "daylight_through_a_10_nm_film_percent": 37, "width_of_hyperbolic_range_eV": 0.7, "absorption_of_a_small_sphere_in_water_um2_per_um3": {"400 to 700 nm": 13, "700 to 1350 nm": 7.8}, "mean_interband_ε2_from_800_to_2500_nm": 11}, "ground_state": {"method": "r²SCAN", "program": "dft", "energy_above_hull_meV_per_atom": 91, "magnetic_order": "none"}, "notes_on_the_results": {"notes": ["The free electrons' plasma energy is 2.05 eV (0.8 along a, 0.8 along b and 3.4 along c). The plasmon is given for light polarised along c, where the crystal conducts best. That polarisation's ε₁ first rises through zero at 1.19 eV, but with an ε₂ of 3.5 that is too damped to count as a plasmon. With such a loss a zero counts only if its width is under a fifth of its energy, and this one's width is 0.39 eV. The lowest zero that is sharp, or has little loss, is the plasmon at 11.77 eV.", "Up to 8 eV, the mean ε₂ of the transitions between bands has local peaks of 16 at 1.2 eV and 13 at 3.3 eV. For light polarised along c, the ε₂ of the transitions between bands is already over 1 at 0.3 eV, the lowest energy that is looked at, so no onset is given. A clear window, in which it stays under 1 just above the plasmon, is looked for only where the plasmon lies under 5 eV.", "At 633 nm, by axis, ε is 7.7 + 12i along a, 6.9 + 14i along b and 4.0 + 7.1i along c. Depending on the polarisation, it reflects 39% along a, 43% along b and 30% along c, a contrast of 13 points.", "Between 0.5 and 5 eV, a small sphere of it in water absorbs with its most prominent peak at 1.07 eV, where its cross-section for each volume is 11 μm² per μm³ and ε is −2.6 + 3.8i for the polarisation that absorbs most. By 5 eV that cross-section has risen further, to 65. The sphere's plasmon needs ε₁ near −3.5 and a small ε₂.", "From 0.3 eV, the lowest energy that is looked at, to 1.00 eV the crystal is hyperbolic: ε₁ is negative for one polarisation and positive for another, and in both larger in size than ε₂. The loss matters least at 0.35 eV, where ε is 19 + 2.9i along a, 16 + 9.2i along b and −70 + 27i along c. Its upper end is set by the negative ε₁, and just beyond it ε is −4.2 + 4.2i along c.", "Its free electrons move almost only along one direction. Such a metal often opens a gap by a Peierls distortion, which needs a larger cell or less symmetry than the relaxation allows.", "The remaining notes are on the crystal's structure and ground state.", "Another structure of this formula, one from Alexandria in space group Cmcm, lies 37 meV per atom below the crystal."]}, "run_times": {"this_property": ["r²SCAN single point with independent-particle optics (10 atoms, 180 k-points, 90-point k-mesh for the optics, 167 bands, k·p interpolation between the k-points): 62 s on 4 vCPUs (AMD EPYC)."]}}